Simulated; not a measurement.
{"formula": "La3Co4Ga4", "space_group": "I-43m", "property": "relaxed structure and formation energy", "method": {"name": "r²SCAN", "program": "dft", "known_error": "On magnetic metals in our tests, it missed measured formation enthalpies by 0.08 eV per atom and volumes by 2% on average. Its competing phases and elements may have used any of our builds. Put on one zero, their energies agreed within 0.13 meV per atom in nine of ten, but about one magnetic run in fifty ended in another state."}, "notes": ["A learned potential took the relaxation's first steps, and DFT finished it. No distortion of lower symmetry was looked for, except any that an order of spins or orbitals brings, so the crystal may be unstable against one.", "The hull is built from a list of measured and predicted phases of these elements, in the same method. Most of those were relaxed by a learned potential and then loosely by DFT, which in a few left the potential's cell as it was.", "In our tests the cohesive energies of 22 transition metals missed by 0.4 eV per atom on average, and a compound carries its elements' errors in proportion.", "The states at the Fermi level are averaged over about 0.1 eV.", "The formation energy is relative to double hcp La, ferromagnetic fcc Co (lower in r²SCAN than its usual form) and α-Ga.", "Our list of phases has no other structure of this formula, so none was compared.", "r²SCAN puts the magnetic metals Cr, Fe and Co too low in energy beside many of their compounds, so one that has been made can seem unstable, most of all where that element is among its competing phases. In our tests, the formation energies of CoSb, Co₂P, Zr₂Co, HfCo₂, FeGe, FeSi and Cr₃Si lay about 0.1 to 0.2 eV per atom above measured ones, but those of Pt's alloys with Cr or Fe (CrPt₃, FePt, FePt₃ and Fe₃Pt) lay about as far below.", "r²SCAN can give a metal moments that are too large, or that the real one lacks, and can choose the wrong order."], "caution": "Some of these results are doubtful; see the notes after them.", "structure": {"cell": {"a": 7.493}, "sites": [["La", "6b", 0, 0.5, 0.5], ["Co", "8c", 0.118, 0.118, 0.118], ["Ga", "8c", 0.3015, 0.3015, 0.3015]], "relaxed_in": "r²SCAN", "before_relaxation": {"source": "a calculated one from the Alexandria database", "space_group": "I-43m", "cell": {"a": 7.468}, "sites": [["La", "6b", 0, 0.5, 0.5], ["Co", "8c", 0.1172, 0.1172, 0.1172], ["Ga", "8c", 0.301, 0.301, 0.301]]}}, "values": {"formation_energy_eV_per_atom": -0.394, "energy_above_hull_meV_per_atom": 81, "cohesive_energy_eV_per_atom": 4.22, "band_gap_eV": 0.0, "states_at_fermi_level_per_eV_per_atom": 0.61, "unenhanced_sommerfeld_coefficient_mJ_per_K2_per_mol_of_atoms": 1.44, "density_g_per_cm3": 7.35, "volume_Å3_per_atom": 19.12, "magnetic_order": "antiferromagnetic", "kind_of_order_is_decided_in_this_method": true, "net_moment_μB_per_formula_unit": 0.0, "dimensions_of_bonding": 3, "is_polar": false, "nearest_neighbours_Å": {"Co–Ga": 2.38, "La–Ga": 3.09}, "neighbours": {"La": "8 Ga (4 at 3.09 and 4 at 3.52 Å), 4 Co at 3.12 Å and 4 La at 3.75 Å", "Co": "4 Ga (1 at 2.38 and 3 at 2.52 Å), 3 Co at 2.50 Å and 3 La at 3.12 Å", "Ga": "4 Co (1 at 2.38 and 3 at 2.52 Å) and 6 La (3 at 3.09 and 3 at 3.52 Å)"}, "shortest_distances_of_other_pairs_Å": {"Ga–Ga": 3.9}, "lowest_mixture_of_other_formulas": [{"formula": "La2Ga3", "space_group": "Cmcm", "share_of_atoms": 0.455, "formation_energy_eV_per_atom": -0.768, "structure_is_from": "Alexandria"}, {"formula": "Co", "share_of_atoms": 0.364}, {"formula": "LaGa", "space_group": "Cmcm", "share_of_atoms": 0.182, "formation_energy_eV_per_atom": -0.69, "structure_is_from": "the Materials Project"}], "energy_above_that_mixture_meV_per_atom": 81}, "notes_on_the_results": {"notes": ["The relaxed crystal is itself among the listed phases, one from Alexandria.", "In its magnetic order, a distortion strains the crystal by up to 1.5% and shifts atoms by up to 0.06 Å, which is averaged out in the structure that is given."]}, "run_times": {"relaxation_and_ground_state": ["The learned potential PET-OMat, first guess at the structure, which DFT may not use (11 atoms): 11 s on 4 vCPUs (Intel Xeon).", "r²SCAN single point, 7 runs: from 13 s (11 atoms, 6×6×6 k-mesh, light settings) to 49 s (22 atoms, 108 k-points, spin-polarised, light settings) on 4 vCPUs (AMD EPYC), summing to 3.1 min.", "r²SCAN single point, 7 runs: from 12 s (22 atoms, 108 k-points, light settings) to 66 s (22 atoms, 256 k-points, spin-polarised) on 16 vCPUs (AMD EPYC), summing to 4.1 min.", "r²SCAN relaxation (11 atoms, 6×6×6 k-mesh, 4 steps): 27 s on 4 vCPUs (AMD EPYC).", "r²SCAN relaxation, 3 runs (spin-polarised): from 35 s (11 atoms, 6×6×6 k-mesh, 5 steps) to 73 s (22 atoms, 96 k-points, 8 steps) on 16 vCPUs (AMD EPYC), summing to 2.5 min.", "r²SCAN single point (11 atoms, 4×4×4 k-mesh, spin-polarised): 4.8 min on 4 vCPUs (AMD EPYC).", "r²SCAN single point with band energies (22 atoms, 256 k-points, bands at 109 k-points, spin-polarised): 1.8 min on 16 vCPUs (AMD EPYC).", "Together these used 2.8 vCPU-hours."]}}